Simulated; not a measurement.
{"material": "amorphous SiO₂/largely crystalline HfO₂ with an oxide layer of 50% Ba and 50% Li", "family": "dipole layers between amorphous silica and largely crystalline hafnia", "design": {"dopant": "Li", "codopant": "Ba", "share": 50}, "added_cations_1e14_per_cm2": {"Ba": 3.63, "Li": 3.63}, "method": "Learned potentials made this structure. NEP89 quenched the two films, and PET-MAD relaxed them, and then, with every mass set to 25 u, melted the middle of the stack at 5000 K, held it at 3200 K for 4.5 ps, cooled it to 1400 K in 9 ps and then to 100 K, and relaxed it. r²SCAN at 500 eV (PAW, Γ point, dipole correction) then relaxed it for up to 12 steps, towards 0.12 eV/Å. Atoms tagged 0 stayed where the potentials put them, and those tagged 2 moved as one body. The undoped stacks' and crystalline oxides' values were calculated beforehand in the DFT code, with the same PAW files. A threshold shift is the vacuum step of a blank, which is the same stack with a layer of HfO₂, less this stack's.", "check_against_measurements": "This method missed its check: for six elements, differences between mean shifts were 0.32 V off, where 0.25 was allowed and predicting no change gives 0.44. That supports a large change's direction, and not its size. The other quantities are unchecked. No measured shift was compared for Ba. No measured shift was compared for Li.", "limits": "There is no silicon channel, gate metal or fixed charge, and the layer was put at the interface by hand. The potentials have no explicit long-range electrostatics. PET-MAD's energies favour large dipoles more than r²SCAN's do, so it probably exaggerates differences between layers. The slab's free faces can set its gap. The melt's height is fixed by an assumed volume for each oxide, which the added thickness mostly repeats.", "note": "This is one small glass. Its step scatters from glass to glass by 0.6 to 1.2 V, depending on the layer, so only the mean of many is a prediction. A state's shares are as the DFT code divides it among the atoms, and another division would give other shares.", "zero_of_the_shifts": "The blank only adds HfO₂ to HfO₂, which should shift nothing, yet its vacuum step lies 0.26 ± 0.05 V from that of the stack with no layer, for an unknown cause. So the zero of these shifts is unsure by about that much, and those from the blank were mostly more negative than the measured ones.", "threshold_shift_of_all_cells_V": {"mean": -1.158, "standard_error": 0.077, "cells": 126, "mean_from_the_stack_with_no_layer": -0.893}, "r2SCAN": {"vacuum_step_hafnia_less_silica_eV": 0.11, "slab_gap_eV": 3.812, "highest_filled_state_shares": {"O": 0.95, "Si": 0.0, "Hf": 0.05, "Ba": 0.0, "Li": 0.0}, "lowest_empty_state_shares": {"O": 0.64, "Si": 0.17, "Hf": 0.02, "Ba": 0.12, "Li": 0.05}, "threshold_shift_V": -1.971, "largest_force_left_eV_per_angstrom": 0.317, "dopants": {"Ba": {"effective_coordination_number": 5.72, "oxygen_bond_angstrom": 2.727, "share_of_its_oxygens_on_Si": 0.52, "share_of_its_oxygens_on_Hf": 0.67}, "Li": {"effective_coordination_number": 3.33, "oxygen_bond_angstrom": 1.959, "share_of_its_oxygens_on_Si": 0.27, "share_of_its_oxygens_on_Hf": 0.82}}, "Si_O_Si_bridges": 44, "oxygens_on_one_Si": 8, "O_O_bonds": 0}, "structure_from_the_learned_potentials": {"cell_angstrom": [10.5, 10.5, 28.0], "elements": "O O O O Si O Si O O O O O Si O O Si Si Si O Si Si O O O Si O Si O O Si O O O Si O O O O O Si Si O O Si O O O O O Si Si O O O O O O Si Si O Si O O O Si Si O O Si O O Si O Hf Hf O O O O O O O O O O O O Hf O O Hf Hf O O O Hf Hf O O Hf O Hf Hf O Hf Hf Hf Hf O O Hf O Hf O O O O O O O O O O Hf O O O O Hf Hf Hf Hf O O O O Hf O Hf O O Hf O O Ba O Ba O O O Li Li Ba Ba Li O O Li", "tags": "01001111001000010100011011110001001000001110110010001011111100011010110121211222221112211222122211121112112111222212111121112122211212222221211111111111111111", "positions_angstrom": [[7.958, 3.794, 7.382], [6.099, 8.514, 9.767], [5.118, 6.359, 5.082], [9.864, 5.05, 5.831], [2.954, 9.579, 9.341], [0.933, 2.801, 9.609], [3.758, 5.032, 10.304], [6.64, 9.71, 12.089], [9.252, 0.925, 7.533], [0.346, 1.408, 5.4], [4.413, 3.899, 11.321], [6.62, 9.999, 7.396], [1.799, 3.466, 8.344], [5.679, 4.941, 7.171], [5.818, 0.955, 5.223], [10.022, 7.416, 11.94], [1.825, 1.175, 6.078], [7.275, 8.355, 12.766], [1.164, 7.209, 6.289], [4.845, 2.131, 5.774], [5.746, 4.946, 5.538], [6.332, 3.548, 9.443], [5.819, 1.657, 11.234], [1.703, 10.051, 6.084], [1.035, 1.261, 10.344], [3.364, 7.482, 13.092], [6.327, 6.974, 10.232], [6.799, 7.09, 11.789], [5.318, 7.782, 7.412], [0.31, 5.913, 6.863], [3.46, 8.271, 5.737], [5.018, 6.046, 9.99], [8.858, 8.914, 8.562], [5.643, 9.071, 8.345], [3.116, 8.558, 10.586], [2.117, 8.838, 8.162], [7.311, 4.863, 5.073], [4.976, 3.59, 5.022], [1.847, 2.175, 7.366], [2.095, 8.552, 6.564], [8.971, 7.344, 9.009], [8.952, 8.51, 12.516], [7.781, 0.47, 9.92], [9.296, 1.217, 5.904], [7.041, 3.999, 11.875], [3.138, 4.13, 9.079], [4.357, 10.012, 8.663], [9.771, 6.56, 7.888], [7.572, 6.542, 9.268], [6.4, 3.652, 7.855], [5.002, 7.804, 5.812], [8.697, 2.614, 5.328], [9.785, 7.108, 10.386], [8.28, 0.032, 5.354], [10.309, 0.33, 9.797], [8.038, 1.301, 12.499], [2.608, 5.965, 11.006], [9.004, 0.029, 8.892], [7.057, 0.6, 11.386], [1.037, 8.0, 12.044], [6.719, 10.214, 5.759], [3.318, 1.574, 5.5], [5.481, 2.404, 7.284], [0.942, 1.495, 11.91], [7.839, 1.615, 14.12], [8.514, 4.124, 5.886], [2.36, 0.494, 9.832], [6.064, 8.851, 5.134], [5.936, 3.289, 11.0], [9.956, 6.074, 12.83], [1.253, 4.799, 7.595], [2.611, 7.492, 11.72], [6.299, 2.463, 21.155], [8.45, 8.902, 18.86], [7.764, 2.461, 22.547], [8.131, 3.217, 14.319], [10.163, 4.225, 19.418], [1.046, 5.963, 21.158], [1.046, 9.468, 21.154], [1.049, 2.466, 21.164], [9.022, 9.476, 20.957], [3.81, 7.717, 22.913], [6.539, 1.065, 14.885], [9.228, 1.069, 14.772], [3.986, 5.875, 17.635], [6.616, 4.209, 22.977], [3.773, 9.478, 20.958], [6.146, 0.685, 16.871], [2.256, 3.127, 18.088], [3.808, 4.215, 22.924], [5.186, 7.712, 21.448], [7.768, 5.96, 22.546], [7.55, 7.263, 19.269], [1.371, 7.716, 22.966], [9.024, 2.464, 20.965], [5.18, 0.714, 21.446], [3.998, 2.331, 18.808], [1.308, 1.753, 15.573], [2.636, 0.644, 18.612], [10.43, 0.716, 21.449], [5.12, 0.662, 19.279], [5.815, 6.085, 18.546], [3.872, 9.42, 18.719], [6.621, 7.711, 22.972], [2.302, 5.007, 17.488], [10.057, 2.907, 15.261], [7.768, 9.465, 22.543], [0.998, 1.208, 17.621], [4.712, 9.772, 16.924], [7.357, 1.924, 17.952], [2.518, 5.963, 22.543], [6.296, 9.463, 21.158], [2.517, 2.465, 22.552], [9.056, 4.215, 22.92], [0.331, 9.997, 16.881], [1.364, 0.713, 22.976], [9.064, 7.557, 17.261], [10.121, 0.972, 19.196], [5.169, 4.083, 19.247], [0.634, 3.804, 13.779], [9.055, 0.713, 22.922], [0.66, 6.016, 17.785], [7.817, 4.684, 18.278], [9.295, 5.979, 18.844], [6.613, 0.714, 22.972], [10.26, 7.904, 19.341], [3.806, 0.716, 22.92], [1.368, 4.217, 22.978], [10.433, 7.716, 21.445], [8.909, 2.663, 18.874], [0.627, 8.063, 17.252], [10.432, 4.213, 21.452], [5.018, 7.812, 19.308], [9.023, 5.966, 20.961], [9.06, 7.717, 22.914], [3.776, 5.961, 20.961], [2.517, 9.468, 22.542], [3.773, 2.468, 20.966], [5.18, 4.21, 21.452], [10.062, 2.703, 17.237], [6.297, 5.959, 21.161], [0.525, 5.753, 14.602], [2.486, 8.302, 17.862], [4.856, 2.319, 17.009], [3.043, 2.926, 14.145], [0.844, 7.622, 15.279], [0.581, 10.018, 14.07], [6.396, 6.442, 16.723], [6.926, 8.089, 14.272], [2.25, 5.029, 15.502], [6.332, 3.437, 17.776], [7.51, 8.068, 16.158], [4.372, 7.558, 15.451], [9.666, 3.624, 11.617], [7.34, 4.729, 13.473], [7.434, 9.721, 17.419], [9.633, 4.964, 15.646], [7.971, 5.497, 16.44]]}, "structure_after_r2SCAN": {"cell_angstrom": [10.5, 10.5, 28.0], "elements": "O O O O Si O Si O O O O O Si O O Si Si Si O Si Si O O O Si O Si O O Si O O O Si O O O O O Si Si O O Si O O O O O Si Si O O O O O O Si Si O Si O O O Si Si O O Si O O Si O Hf Hf O O O O O O O O O O O O Hf O O Hf Hf O O O Hf Hf O O Hf O Hf Hf O Hf Hf Hf Hf O O Hf O Hf O O O O O O O O O O Hf O O O O Hf Hf Hf Hf O O O O Hf O Hf O O Hf O O Ba O Ba O O O Li Li Ba Ba Li O O Li", "tags": "01001111001000010100011011110001001000001110110010001011111100011010110121211222221112211222122211121112112111222212111121112122211212222221211111111111111111", "positions_angstrom": [[7.958, 3.794, 7.382], [6.139, 8.553, 9.757], [5.118, 6.359, 5.082], [9.864, 5.05, 5.831], [2.977, 9.559, 9.358], [0.948, 2.787, 9.578], [3.772, 5.04, 10.201], [6.763, 9.902, 12.036], [9.252, 0.925, 7.533], [0.346, 1.408, 5.4], [4.418, 3.971, 11.272], [6.62, 9.999, 7.396], [1.799, 3.466, 8.344], [5.679, 4.941, 7.171], [5.818, 0.955, 5.223], [10.123, 7.568, 11.83], [1.825, 1.175, 6.078], [7.42, 8.54, 12.654], [1.164, 7.209, 6.289], [4.845, 2.131, 5.774], [5.746, 4.946, 5.538], [6.338, 3.604, 9.434], [5.931, 1.808, 11.285], [1.703, 10.051, 6.084], [1.018, 1.243, 10.321], [3.016, 7.033, 12.991], [6.348, 7.013, 10.228], [6.869, 7.225, 11.763], [5.318, 7.782, 7.412], [0.31, 5.913, 6.863], [3.46, 8.271, 5.737], [5.031, 6.094, 9.99], [8.858, 8.914, 8.562], [5.643, 9.071, 8.345], [3.309, 8.515, 10.566], [2.117, 8.838, 8.162], [7.311, 4.863, 5.073], [4.976, 3.59, 5.022], [1.847, 2.175, 7.366], [2.095, 8.552, 6.564], [8.952, 7.344, 8.994], [9.058, 8.686, 12.327], [7.821, 0.576, 9.855], [9.296, 1.217, 5.904], [7.033, 4.224, 11.864], [3.196, 4.082, 8.99], [4.357, 10.012, 8.663], [9.771, 6.56, 7.888], [7.544, 6.556, 9.217], [6.4, 3.652, 7.855], [5.002, 7.804, 5.812], [8.697, 2.614, 5.328], [9.747, 7.04, 10.359], [8.28, 0.032, 5.354], [10.37, 0.264, 9.715], [8.296, 1.531, 12.33], [2.512, 5.979, 10.669], [9.018, 0.029, 8.882], [7.205, 0.794, 11.361], [1.099, 8.228, 11.677], [6.719, 10.214, 5.759], [3.318, 1.574, 5.5], [5.481, 2.404, 7.284], [0.838, 1.544, 11.85], [8.291, 2.004, 13.928], [8.514, 4.124, 5.886], [2.37, 0.446, 9.903], [6.064, 8.851, 5.134], [5.978, 3.428, 11.012], [10.238, 6.312, 12.803], [1.253, 4.799, 7.595], [2.55, 7.422, 11.519], [6.851, 2.852, 20.874], [9.034, 9.297, 18.581], [8.316, 2.85, 22.267], [8.709, 3.602, 13.974], [10.732, 4.601, 19.137], [1.598, 6.353, 20.877], [1.599, 9.857, 20.874], [1.601, 2.856, 20.884], [9.574, 9.866, 20.676], [4.362, 8.106, 22.633], [6.971, 1.564, 14.722], [9.659, 1.442, 14.58], [4.512, 6.273, 17.475], [7.168, 4.598, 22.696], [4.325, 9.867, 20.678], [6.669, 1.046, 16.721], [2.782, 3.464, 17.819], [4.361, 4.604, 22.644], [5.738, 8.101, 21.168], [8.321, 6.35, 22.266], [8.102, 7.68, 19.011], [1.924, 8.105, 22.686], [9.577, 2.854, 20.685], [5.732, 1.103, 21.166], [4.516, 2.699, 18.551], [1.823, 1.988, 15.349], [3.164, 1.001, 18.371], [10.982, 1.106, 21.169], [5.684, 1.035, 18.935], [6.372, 6.454, 18.325], [4.39, 9.781, 18.438], [7.174, 8.101, 22.692], [2.834, 5.383, 17.384], [10.648, 3.278, 14.986], [8.321, 9.854, 22.263], [1.487, 1.517, 17.393], [5.235, 10.119, 16.642], [7.87, 2.335, 17.715], [3.071, 6.353, 22.263], [6.848, 9.852, 20.878], [3.069, 2.854, 22.271], [9.608, 4.605, 22.64], [0.717, 10.313, 16.725], [1.917, 1.103, 22.695], [9.576, 7.849, 16.966], [10.638, 1.348, 18.96], [5.712, 4.441, 18.973], [1.304, 4.099, 13.52], [9.608, 1.102, 22.641], [1.221, 6.416, 17.621], [8.369, 5.066, 18.026], [9.832, 6.357, 18.587], [7.165, 1.103, 22.692], [10.804, 8.298, 19.059], [4.359, 1.106, 22.64], [1.92, 4.607, 22.698], [10.986, 8.106, 21.164], [9.448, 3.071, 18.602], [1.15, 8.391, 16.977], [10.985, 4.602, 21.172], [5.564, 8.209, 19.031], [9.575, 6.356, 20.68], [9.613, 8.107, 22.633], [4.328, 6.35, 20.68], [3.07, 9.857, 22.261], [4.326, 2.858, 20.686], [5.733, 4.599, 21.171], [10.588, 3.012, 16.966], [6.849, 6.349, 20.881], [1.305, 6.057, 14.278], [3.041, 8.684, 17.496], [5.329, 2.711, 16.714], [3.883, 3.118, 14.454], [1.378, 7.944, 15.036], [0.894, 10.322, 13.885], [6.9, 6.763, 16.49], [7.132, 8.306, 14.172], [2.892, 5.356, 15.412], [6.879, 3.857, 17.463], [7.88, 8.427, 15.993], [4.736, 7.792, 15.328], [9.96, 3.933, 11.548], [7.636, 5.061, 13.318], [7.986, 10.096, 17.136], [10.39, 5.281, 15.411], [8.674, 6.068, 16.131]]}, "run_times": ["melt and quench of 2 cells with the learned potential PET-MAD, 64 runs (158 atoms): 1,966 to 4,964 s each on 4 vCPUs (AMD EPYC, Intel Xeon).", "r²SCAN relaxation, 126 runs (158 atoms): 101 to 1,729 s each on 16 vCPUs (AMD EPYC, Intel Xeon).", "HSE06 single point, 4 runs (158 atoms): 410 to 620 s each on 16 vCPUs (AMD EPYC)."]}